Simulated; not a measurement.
{"formula": "K4ZrTe4", "space_group": "P4_2/nmc", "property": "orbital make-up of the electronic states", "method": {"name": "r²SCAN+rVV10, with Löwdin's projections of the states", "program": "our DFT code", "known_error": "In our tests on 61 crystals, our DFT code and VASP agreed within 0.05 eV on a centre and 1 point on a share nine times in ten, but another choice of orbitals often changes a share by 10 to 60% of itself, and typically moves a centre by 0.1 eV, or by 0.3 for an early metal's d and 0.7 for a metal's p."}, "notes": ["Our DFT code projects the states on free atoms' orbitals, made orthogonal by Löwdin's method, and our own script averages over energy, so counts and shares are approximate.", "A shell's centre is the mean energy of the middle 80% of its filled states, over all its element's atoms, and its marks are the means around their 10% and 90% points. Its count includes its share of the bonds, so a formally empty shell has one too.", "Energies are from the valence-band top, and states are counted down to −17 eV. A shell may have gaps between its marks, so its centre is a mean and needn't be a level. Weight in a distant band can pull a mark far out, and the centre too.", "The shares of the highest filled and the lowest empty state are means over any states that are degenerate with them. Those within 0.3 eV can differ, since a flatter band nearby can outweigh that state.", "The rest of the states lies in shells that aren't named, such as most elements' outer s, or in no orbital, as between the atoms. Most metals' empty p shells aren't projected on, so their neighbours' counts and shares take in part of that weight.", "These states are calculated without spin–orbit coupling, which would split Te 5p.", "The remaining notes are on the crystal's structure and ground state.", "The gap in r²SCAN+rVV10 is typically 20 to 30% too narrow, by our tests."], "values": {"filled_shells": {"K 3p": {"electrons_per_atom": 6.0, "centre_eV": -13.56, "lower_mark_eV": -13.6, "upper_mark_eV": -13.5}, "Zr 4d": {"electrons_per_atom": 2.9, "centre_eV": null, "lower_mark_eV": null, "upper_mark_eV": -1.0}, "Te 5s": {"electrons_per_atom": 1.8, "centre_eV": -9.54, "lower_mark_eV": -9.8, "upper_mark_eV": -9.5}, "Te 5p": {"electrons_per_atom": 4.9, "centre_eV": -1.06, "lower_mark_eV": -1.9, "upper_mark_eV": -0.2}}, "shares_within_0.3_eV_of_the_valence_band_top_percent": {"Te 5p": 97, "Zr 4d": 1, "the rest": 2}, "shares_within_0.3_eV_of_the_conduction_band_bottom_percent": {"Zr 4d": 69, "Te 5p": 18, "Te 5s": 1, "the rest": 13}, "shares_of_the_highest_filled_state_percent": {"Te 5p": 98, "the rest": 2}, "shares_of_the_lowest_empty_state_percent": {"Zr 4d": 75, "Te 5p": 12, "the rest": 13}}, "structure": {"origin_choice": 2, "cell": {"a": 9.932, "c": 7.55}, "sites": [["K", "8g", 0.25, 0.0253, 0.5837], ["Zr", "2a", 0.75, 0.25, 0.75], ["Te", "8g", 0.25, 0.5232, 0.0449]], "relaxed_in": "r²SCAN+rVV10", "starting_structure": "a calculated one from the Alexandria database"}, "ground_state": {"method": "r²SCAN+rVV10", "program": "our DFT code", "energy_above_hull_meV_per_atom": 0, "magnetic_order": "none"}, "notes_on_the_results": {"notes": ["Part of Zr 4d lies far down, among the s bands, which pull its lower mark down to −5.1 eV, and can pull its centre too, which comes out at −1.42 eV, so neither is given as a value.", "The highest energy at which K 3p holds most of the states is −13.50 eV, and the next band begins 3.55 eV above that."]}, "run_times": {"this_property": ["Our DFT code, r²SCAN+rVV10 single point with density of states (18 atoms, 36 k-points, 288-point k-mesh for the density of states): 76 s on 16 vCPUs (Intel Xeon)."]}}